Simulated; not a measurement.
{"step": "ScCp2* + AlH(CH3)2Cl* → Sc(CH3)Cp2* + AlH(CH3)Cl*", "abbreviations": {"Cp": "cyclopentadienyl, C5H5"}, "face": "Al₃Sc(111)", "about": "Part of a network of reactions for the thermal atomic layer deposition of Al3Sc on itself. The slab was cut from the crystal at rev-vdW-DF2's lattice (a = 4.094 Å), and is 7.3 Å thick, with its lowest 50% of atoms held and Al and Sc outermost. In rev-vdW-DF2 it had the lowest surface energy of 9 endings of 5 low-index faces that aren't polar, each in its smallest cell, at chemical potentials midway between those of the film's equilibria with its two neighbouring solids. In rev-vdW-DF2's tests of this slab with Cl, CO and an adatom, a finer k-mesh than the energies' moved an energy of adsorption by up to 0.03 eV (2.3%), a wider cell (where the site was the same) by 0.04 eV (2.8%), and more held layers by 0.11 eV (7.6%), where the percentages are of those energies' mean size.", "method": "Plane-wave PAW DFT in our DFT code. rev-vdW-DF2 made the structures and vibrations, from starts that learned potentials proposed, and r²SCAN+rVV10, optB88-vdW and RPBE are single points on those structures. optB88-vdW is close kin to rev-vdW-DF2, so their agreement shows little, and RPBE has no dispersion, so it binds large fragments too weakly. A star marks what is adsorbed. Each fragment is alone in its cell on a clean face, where a film that grows is crowded and rough. Energies are electronic, with no zero-point energy unless they say so. The slab is Al84Sc28, with its lowest 56 atoms held, in a cell of 2.03 nm² by 27.5 Å, with a dipole correction. Its k-mesh is 2×2 shifted for structures and 2×2 shifted for energies, which are extrapolated from a Gaussian smearing of 0.2 eV. Each energy had a search for lower electronic states. rev-vdW-DF2's also tested for a magnet, and the other methods have spin only where it found one. Wavenumbers are with the slab held still, so by the reduced mass the stretch of a bond to one of its atoms is too low, by up to about half where that atom is much the lighter. Reactants and products are each at their lowest found, and apart, from runs that aren't among those timed here. Atoms count as bonded within 1.22 times the sum of their covalent radii plus 0.1 Å, and hollows of different stacking aren't told apart.", "search": "The learned potential PET-MAD began 36 scans and 80 guesses with the bonds half made, and refined the lowest. Another learned potential climbed from 32 copies of the lowest tops. DFT tried 2 of the lowest paths, and a lower one may exist. Moves between sites and conformers are taken to be faster than the step. One calculator jumped between all these structures, which is the likely cause of any warning on its trajectory's energy.", "known_errors": ["Against 15 barriers of small molecules on Ru, Rh, Ir and NiAl, derived from measurements (three are those of functionals that match molecular beams, one of them RPBE), the mean absolute error was 0.41 eV (46% of the mean size) in rev-vdW-DF2, 0.50 (55%) in r²SCAN+rVV10, 0.35 (39%) in optB88-vdW and 0.16 (18%) in RPBE. On average rev-vdW-DF2 put the 7 from the gas 0.56 eV (77%) too low, the 5 splittings on the surface 0.29 eV (31%) too low and the 3 recombinations 0.28 eV (22%) too high. In rev-vdW-DF2, 29 differences between them of over 0.2 eV (0.87 on average) were 58% off, and 86% had the right sign. So rev-vdW-DF2 missed our pass mark (0.2 eV and 25%, with differences under 50% off and 85% right in sign). RPBE met it. Trends between faces are barely tested. No measured case had a halogen, a precursor or a large ligand, or was on Mo or a silicide.", "In all 26 whole reactions that were checked against tabulated enthalpies (of metal halides, carbonyls and RuO₄), all four methods put the way from the gaseous precursor to the film too far uphill, by a mean 1.6 to 1.9 eV a molecule (47% to 57% of the mean size). Their spread doesn't show this error, and how it's shared among the steps is unknown.", "A random 162 steps were searched again on PET-MAD alone, about three times as hard and from another seed. In rev-vdW-DF2 its top was over 0.1 eV lower (about 14% of a typical barrier) in 24, and that much higher in 11. Only 10 of the lower ones were converged saddles that lead to the products, and those were at most 0.5 eV lower.", "As a test of the program alone, VASP made r²SCAN+rVV10 single points on the same structures for 1099 steps of smaller fragments without spin. Its barriers differed from our DFT code's by a mean 0.004 eV (0.6% of their mean size), and by at most 0.03."], "outcome": "On the lowest proposed path DFT couldn't converge this step's saddle, so the barrier is only an estimate, which may be too high or too low. The top is no stationary point: DFT relaxed it with its reacting coordinates held where PET-MAD's path was highest, and with springs on any other bond within the adsorbate that was about to part. ", "reaction_energy_eV": {"rev-vdW-DF2": 0.24, "r²SCAN+rVV10": 0.23, "optB88-vdW": 0.28, "RPBE": 0.46, "range": "0.23 eV, 76% of their mean size (0.05 eV without RPBE)", "signs": "agree"}, "in_rev-vdW-DF2": {"apart": {"ScCp2*": "Sc to 3 Al and 1 Sc; C to 1 Sc (×5)", "AlH(CH3)2Cl*": "Al to 1 Sc; Cl to 1 Sc; H to 1 Al and 1 Sc", "AlH(CH3)Cl*": "Al to 2 Al and 1 Sc; Cl to 1 Sc; H to 1 Al", "Sc(CH3)Cp2*": "Sc to 3 Al and 1 Sc; C to 1 Al and 1 Sc; H to 1 Sc; C to 1 Sc (×5)"}, "at_the_top": {"bonds_to_the_slab_Å": {"Al22–Al(s)": [2.85, 2.92], "Al22–Sc(s)": [2.89], "Cl31–Sc(s)": [2.71], "H32–Al(s)": [1.86], "H32–Sc(s)": [2.04]}, "own_bonds_Å": {"Sc1–C2": 2.51, "Sc1–C4": 2.5, "C2–C4": 1.42, "Sc1–C6": 2.47, "C4–C6": 1.42, "Sc1–C8": 2.49, "C6–C8": 1.42, "Sc1–C10": 2.51, "C2–C10": 1.42, "C8–C10": 1.41, "Sc1–C12": 2.5, "Sc1–C14": 2.52, "C12–C14": 1.41, "Sc1–C16": 2.5, "C14–C16": 1.42, "Sc1–C18": 2.51, "C16–C18": 1.43, "Sc1–C20": 2.52, "C12–C20": 1.42, "C18–C20": 1.41, "Al22–C23": 1.97, "Sc1–C27": 2.22, "Al22–Cl31": 2.23, "Al22–H32": 1.9}, "bader_charge_e": -0.82, "bader_charges_e": {"Sc1": 1.68, "C2": -0.15, "C4": -0.12, "C6": -0.15, "C8": -0.14, "C10": -0.17, "C12": -0.15, "C14": -0.11, "C16": -0.23, "C18": -0.16, "C20": -0.12, "Al22": 1.81, "C23": -0.7, "C27": -0.49, "Cl31": -0.82}, "work_function_eV": {"clean": 4.43, "with_it": 4.2}, "d_band_centre_of_the_bonded_atoms_when_clean_eV": 1.96, "largest_move_of_a_slab_atom_Å": 0.2, "wavenumbers_cm-1": "102i 24 27 42 51 61 65 77 80 87 103 117 128 135 156 164 174 185 218 224 244 251 276 307 308 361 366 464 490 532 596 599 603 604 627 656 661 727 737 762 767 775 784 799 824 830 834 841 857 857 872 888 900 954 999 1007 1009 1037 1038 1045 1052 1054 1091 1127 1128 1163 1226 1243 1326 1348 1357 1363 1364 1377 1392 1400 1422 1424 1427 1428 2823 2909 2924 2987 3003 3014 3038 3086 3102 3109 3122 3127 3139 3147 3149 3156", "structure_Å": "Sc1 0.00 0.00 3.46; C2 0.09 2.51 3.55; H3 0.69 3.06 2.83; C4 0.53 2.03 4.81; H5 1.54 2.15 5.21; C6 -0.55 1.38 5.44; H7 -0.54 0.91 6.42; C8 -1.68 1.46 4.57; H9 -2.68 1.07 4.77; C10 -1.28 2.16 3.41; H11 -1.93 2.40 2.57; C12 -0.04 -1.91 5.08; H13 0.45 -1.78 6.04; C14 0.58 -2.42 3.91; H15 1.60 -2.76 3.81; C16 -0.39 -2.40 2.87; H17 -0.29 -2.96 1.92; C18 -1.62 -1.92 3.42; H19 -2.56 -1.82 2.88; C20 -1.40 -1.63 4.78; H21 -2.13 -1.24 5.47; Al22 4.37 -1.34 2.26; C23 4.38 -2.76 3.62; H24 3.70 -3.59 3.36; H25 4.13 -2.38 4.62; H26 5.40 -3.18 3.65; C27 2.21 -0.02 3.31; H28 2.67 -0.30 4.27; H29 2.65 0.90 2.90; H30 2.23 -0.86 2.58; Cl31 5.94 0.19 2.65; H32 3.79 -0.05 0.99; Sc(s) 5.55 -0.04 -0.03; Al(s) 5.06 -2.93 0.00; Al(s) 2.77 -1.08 -0.17"}}, "notes": ["Whatever has over nine atoms other than H is in a wider cell than the rest. Each energy is taken against its own cell's clean slab."], "doubts": ["Some of these results are doubtful; see the notes after them."], "notes_on_the_results": {"doubts": ["Sc(CH3)Cp2* has a ring that lies on the slab, and holds its Sc by only one carbon, so it's well on the way to splitting."]}, "run_times": ["a search for a fragment's poses with the learned potential PET-MAD (133 atoms): 1,210 s on 16 vCPUs (AMD EPYC).", "a search for a step's saddles with the learned potential PET-MAD (144 atoms): 6,045 s on 16 vCPUs (Intel Xeon).", "rev-vdW-DF2 search for a saddle and its ends in our DFT code, with the learned potential PET-MAD choosing the steps (144 atoms): 7,704 s on 16 vCPUs (Intel Xeon).", "rev-vdW-DF2 relaxation of a slab in our DFT code (112 atoms): 53 s on 16 vCPUs (AMD EPYC).", "rev-vdW-DF2 single point on a slab in our DFT code, with a search for lower electronic states, 3 runs (112 to 144 atoms): 47 to 616 s each on 16 vCPUs (AMD EPYC, Intel Xeon).", "r²SCAN+rVV10 single point on a slab in our DFT code, with a search for lower electronic states, 2 runs (112 to 144 atoms): 141 to 153 s each on 16 vCPUs (AMD EPYC).", "optB88-vdW single point on a slab in our DFT code, with a search for lower electronic states, 2 runs (112 to 144 atoms): 37 to 119 s each on 16 vCPUs (AMD EPYC, Intel Xeon).", "RPBE single point on a slab in our DFT code, with a search for lower electronic states, 2 runs (112 to 144 atoms): 37 to 51 s each on 16 vCPUs (AMD EPYC, Intel Xeon).", "searches for saddles and their ends with a learned potential, and not DFT (144 atoms): 45 s on one shared H100.", "rev-vdW-DF2 force constants of an adsorbate by finite differences in our DFT code, 6 runs (144 atoms): 791 to 3,055 s each on 16 vCPUs (AMD EPYC, Intel Xeon)."]}